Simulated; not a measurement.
{"series": "A molecule breaks one of a surface atom's bonds (the etchant: H₂O; the proton's relay: none; the surface: Si₀.₅Ge₀.₅(100)-(2×1), with one H on each dimer atom; the site: 5; the atom's end groups: (OH); the atom's bonds to the solid: 3; the kind of bond: one to the solid)", "what_changes": "the bond", "about": "These values are gathered from the members' own records, and the series may have further members that aren't given here. A pair of members is compared in the methods that have both. The methods disagree on it if two put it in opposite orders, each by more than any stated margin, and it's otherwise too close to tell if one is within that margin. Signs are counted likewise. A percentage is null where the mean size is within the margin. Agreement between methods doesn't show that they're right.", "quantities": [{"quantity": "the barrier from the lowest earlier minimum on the surface to the saddle, in eV", "methods_and_checks": ["Plane-wave PAW DFT on slabs in VASP 6.6.1, with no zero-point terms. A learned potential proposed the structures, r²SCAN+rVV10 converged them, and any other method is a single point on those. Where 17 saddles from the same search were set against experiments, mostly for small molecules on silicon and metals, r²SCAN+rVV10's energy from the gas was off by 0.38 eV on average (70% of their mean size), and too low in 16. Against seven measured activation energies of eliminations from silanes, halodisilanes and germanes in the gas, r²SCAN+rVV10 with zero-point terms was off by 0.18 eV on average (8%), and missed our mark on the changes between like reactions (0.28 eV off, or about 100% of their mean size). On those molecules ωB97M-V (7%) and CCSD(T) (5%) met our marks. The highest step of one atom's removal didn't predict the measured activation energies of eight whole etches of Si and SiO₂, and missed our mark. Three of those, all by halogens or their atoms, had a stage for which no path to a stable product was found, and the other five were off by 0.8 eV on average (about 80%). These checks, and any counts of repeated searches, are from calculations in our DFT code, another code. The quickest 26 of 28 steps that were searched afresh in both codes had the same sort of outcome, though in one a search found only a part of the path. Their r²SCAN+rVV10 barriers and other energies differed by a mean 0.018 eV (under 2%), and by at most 0.05 eV but for two reaction energies (0.13 and 0.28 eV), whose searches probably found different products. The other 2 weren't compared. RPBE has no dispersion term, so can put a state that dispersion binds, as it does a large adsorbed molecule, far too high. The methods' agreement is therefore also counted without it. A value “on a cluster” is a hybrid's on the slab, corrected to the named method on a cluster that is cut from it, and so isn't independent of that hybrid's."], "members": [{"member": "to *Ge (a back bond)", "note": "Its own record lists a doubt.", "r²SCAN+rVV10": 1.76, "HSE06-D3(BJ)": 1.91, "rev-vdW-DF2": 1.72, "RPBE": 1.82, "ωB97M-V on a cluster": 1.95}, {"member": "to *Si (a back bond)", "note": "Its own record lists a doubt.", "r²SCAN+rVV10": 1.8, "HSE06-D3(BJ)": 1.89, "rev-vdW-DF2": 1.73, "RPBE": 1.76, "ωB97M-V on a cluster": 1.97}, {"member": "to *SiH (a dimer bond)", "note": "Its own record lists a doubt.", "r²SCAN+rVV10": 1.41, "HSE06-D3(BJ)": 1.43, "rev-vdW-DF2": 1.31, "RPBE": 1.39, "ωB97M-V on a cluster": 1.49}], "agreement": {"margin": 0.03, "all methods but RPBE and ωB97M-V on a cluster": {"on_each_member's_sign": {"agree": 3, "disagree": 0}, "on_each_pair's_order": {"agree": 2, "disagree": 0, "too_close_to_tell": 1}}, "all methods": {"on_each_member's_sign": {"agree": 3, "disagree": 0}, "on_each_pair's_order": {"agree": 2, "disagree": 1}}, "HSE06-D3(BJ) against r²SCAN+rVV10": {"on_each_member's_sign": {"agree": 3, "disagree": 0}, "on_each_pair's_order": {"agree": 2, "disagree": 0, "too_close_to_tell": 1}, "mean_difference": 0.0867, "mean_absolute_difference_as_percent_of_the_mean_size": 5.2, "mean_absolute_difference_in_changes_between_members_as_percent_of_their_mean_size": 33.3}, "rev-vdW-DF2 against r²SCAN+rVV10": {"on_each_member's_sign": {"agree": 3, "disagree": 0}, "on_each_pair's_order": {"agree": 2, "disagree": 0, "too_close_to_tell": 1}, "mean_difference": -0.07, "mean_absolute_difference_as_percent_of_the_mean_size": 4.2, "mean_absolute_difference_in_changes_between_members_as_percent_of_their_mean_size": 15.4}, "RPBE against r²SCAN+rVV10": {"on_each_member's_sign": {"agree": 3, "disagree": 0}, "on_each_pair's_order": {"agree": 2, "disagree": 1}, "mean_difference": 0.0, "mean_absolute_difference_as_percent_of_the_mean_size": 2.4, "mean_absolute_difference_in_changes_between_members_as_percent_of_their_mean_size": 25.6}, "ωB97M-V on a cluster against r²SCAN+rVV10": {"on_each_member's_sign": {"agree": 3, "disagree": 0}, "on_each_pair's_order": {"agree": 2, "disagree": 0, "too_close_to_tell": 1}, "mean_difference": 0.147, "mean_absolute_difference_as_percent_of_the_mean_size": 8.9, "mean_absolute_difference_in_changes_between_members_as_percent_of_their_mean_size": 28.2}}}, {"quantity": "the largest rise on the whole way from the reactants to the products, any desorption included, in eV", "methods_and_checks": ["Plane-wave PAW DFT on slabs in VASP 6.6.1, with no zero-point terms. A learned potential proposed the structures, r²SCAN+rVV10 converged them, and any other method is a single point on those. Where 17 saddles from the same search were set against experiments, mostly for small molecules on silicon and metals, r²SCAN+rVV10's energy from the gas was off by 0.38 eV on average (70% of their mean size), and too low in 16. Against seven measured activation energies of eliminations from silanes, halodisilanes and germanes in the gas, r²SCAN+rVV10 with zero-point terms was off by 0.18 eV on average (8%), and missed our mark on the changes between like reactions (0.28 eV off, or about 100% of their mean size). On those molecules ωB97M-V (7%) and CCSD(T) (5%) met our marks. The highest step of one atom's removal didn't predict the measured activation energies of eight whole etches of Si and SiO₂, and missed our mark. Three of those, all by halogens or their atoms, had a stage for which no path to a stable product was found, and the other five were off by 0.8 eV on average (about 80%). These checks, and any counts of repeated searches, are from calculations in our DFT code, another code. The quickest 26 of 28 steps that were searched afresh in both codes had the same sort of outcome, though in one a search found only a part of the path. Their r²SCAN+rVV10 barriers and other energies differed by a mean 0.018 eV (under 2%), and by at most 0.05 eV but for two reaction energies (0.13 and 0.28 eV), whose searches probably found different products. The other 2 weren't compared. RPBE has no dispersion term, so can put a state that dispersion binds, as it does a large adsorbed molecule, far too high. The methods' agreement is therefore also counted without it. A value “on a cluster” is a hybrid's on the slab, corrected to the named method on a cluster that is cut from it, and so isn't independent of that hybrid's."], "members": [{"member": "to *Ge (a back bond)", "note": "Its own record lists a doubt.", "r²SCAN+rVV10": 1.76, "HSE06-D3(BJ)": 1.91, "rev-vdW-DF2": 1.72, "RPBE": 1.82, "ωB97M-V on a cluster": 1.95}, {"member": "to *Si (a back bond)", "note": "Its own record lists a doubt.", "r²SCAN+rVV10": 1.8, "HSE06-D3(BJ)": 1.89, "rev-vdW-DF2": 1.73, "RPBE": 1.76, "ωB97M-V on a cluster": 1.97}, {"member": "to *SiH (a dimer bond)", "note": "Its own record lists a doubt.", "r²SCAN+rVV10": 1.41, "HSE06-D3(BJ)": 1.43, "rev-vdW-DF2": 1.31, "RPBE": 1.39, "ωB97M-V on a cluster": 1.49}], "agreement": {"margin": 0.03, "all methods but RPBE and ωB97M-V on a cluster": {"on_each_member's_sign": {"agree": 3, "disagree": 0}, "on_each_pair's_order": {"agree": 2, "disagree": 0, "too_close_to_tell": 1}}, "all methods": {"on_each_member's_sign": {"agree": 3, "disagree": 0}, "on_each_pair's_order": {"agree": 2, "disagree": 1}}, "HSE06-D3(BJ) against r²SCAN+rVV10": {"on_each_member's_sign": {"agree": 3, "disagree": 0}, "on_each_pair's_order": {"agree": 2, "disagree": 0, "too_close_to_tell": 1}, "mean_difference": 0.0867, "mean_absolute_difference_as_percent_of_the_mean_size": 5.2, "mean_absolute_difference_in_changes_between_members_as_percent_of_their_mean_size": 33.3}, "rev-vdW-DF2 against r²SCAN+rVV10": {"on_each_member's_sign": {"agree": 3, "disagree": 0}, "on_each_pair's_order": {"agree": 2, "disagree": 0, "too_close_to_tell": 1}, "mean_difference": -0.07, "mean_absolute_difference_as_percent_of_the_mean_size": 4.2, "mean_absolute_difference_in_changes_between_members_as_percent_of_their_mean_size": 15.4}, "RPBE against r²SCAN+rVV10": {"on_each_member's_sign": {"agree": 3, "disagree": 0}, "on_each_pair's_order": {"agree": 2, "disagree": 1}, "mean_difference": 0.0, "mean_absolute_difference_as_percent_of_the_mean_size": 2.4, "mean_absolute_difference_in_changes_between_members_as_percent_of_their_mean_size": 25.6}, "ωB97M-V on a cluster against r²SCAN+rVV10": {"on_each_member's_sign": {"agree": 3, "disagree": 0}, "on_each_pair's_order": {"agree": 2, "disagree": 0, "too_close_to_tell": 1}, "mean_difference": 0.147, "mean_absolute_difference_as_percent_of_the_mean_size": 8.9, "mean_absolute_difference_in_changes_between_members_as_percent_of_their_mean_size": 28.2}}}, {"quantity": "the saddle's energy from the gas, in eV", "methods_and_checks": ["Plane-wave PAW DFT on slabs in VASP 6.6.1, with no zero-point terms. A learned potential proposed the structures, r²SCAN+rVV10 converged them, and any other method is a single point on those. Where 17 saddles from the same search were set against experiments, mostly for small molecules on silicon and metals, r²SCAN+rVV10's energy from the gas was off by 0.38 eV on average (70% of their mean size), and too low in 16. Against seven measured activation energies of eliminations from silanes, halodisilanes and germanes in the gas, r²SCAN+rVV10 with zero-point terms was off by 0.18 eV on average (8%), and missed our mark on the changes between like reactions (0.28 eV off, or about 100% of their mean size). On those molecules ωB97M-V (7%) and CCSD(T) (5%) met our marks. The highest step of one atom's removal didn't predict the measured activation energies of eight whole etches of Si and SiO₂, and missed our mark. Three of those, all by halogens or their atoms, had a stage for which no path to a stable product was found, and the other five were off by 0.8 eV on average (about 80%). These checks, and any counts of repeated searches, are from calculations in our DFT code, another code. The quickest 26 of 28 steps that were searched afresh in both codes had the same sort of outcome, though in one a search found only a part of the path. Their r²SCAN+rVV10 barriers and other energies differed by a mean 0.018 eV (under 2%), and by at most 0.05 eV but for two reaction energies (0.13 and 0.28 eV), whose searches probably found different products. The other 2 weren't compared. RPBE has no dispersion term, so can put a state that dispersion binds, as it does a large adsorbed molecule, far too high. The methods' agreement is therefore also counted without it. A value “on a cluster” is a hybrid's on the slab, corrected to the named method on a cluster that is cut from it, and so isn't independent of that hybrid's."], "members": [{"member": "to *Ge (a back bond)", "note": "Its own record lists a doubt.", "r²SCAN+rVV10": 1.26, "HSE06-D3(BJ)": 1.45, "rev-vdW-DF2": 1.26, "RPBE": 1.75, "ωB97M-V on a cluster": 1.47}, {"member": "to *Si (a back bond)", "note": "Its own record lists a doubt.", "r²SCAN+rVV10": 1.3, "HSE06-D3(BJ)": 1.43, "rev-vdW-DF2": 1.27, "RPBE": 1.74, "ωB97M-V on a cluster": 1.5}, {"member": "to *SiH (a dimer bond)", "note": "Its own record lists a doubt.", "r²SCAN+rVV10": 0.9, "HSE06-D3(BJ)": 0.97, "rev-vdW-DF2": 0.85, "RPBE": 1.36, "ωB97M-V on a cluster": 1.03}], "agreement": {"margin": 0.03, "all methods but RPBE and ωB97M-V on a cluster": {"on_each_member's_sign": {"agree": 3, "disagree": 0}, "on_each_pair's_order": {"agree": 2, "disagree": 0, "too_close_to_tell": 1}}, "all methods": {"on_each_member's_sign": {"agree": 3, "disagree": 0}, "on_each_pair's_order": {"agree": 2, "disagree": 0, "too_close_to_tell": 1}}, "HSE06-D3(BJ) against r²SCAN+rVV10": {"on_each_member's_sign": {"agree": 3, "disagree": 0}, "on_each_pair's_order": {"agree": 2, "disagree": 0, "too_close_to_tell": 1}, "mean_difference": 0.13, "mean_absolute_difference_as_percent_of_the_mean_size": 11.3, "mean_absolute_difference_in_changes_between_members_as_percent_of_their_mean_size": 30.0}, "rev-vdW-DF2 against r²SCAN+rVV10": {"on_each_member's_sign": {"agree": 3, "disagree": 0}, "on_each_pair's_order": {"agree": 2, "disagree": 0, "too_close_to_tell": 1}, "mean_difference": -0.0267, "mean_absolute_difference_as_percent_of_the_mean_size": 2.3, "mean_absolute_difference_in_changes_between_members_as_percent_of_their_mean_size": 12.5}, "RPBE against r²SCAN+rVV10": {"on_each_member's_sign": {"agree": 3, "disagree": 0}, "on_each_pair's_order": {"agree": 2, "disagree": 0, "too_close_to_tell": 1}, "mean_difference": 0.463, "mean_absolute_difference_as_percent_of_the_mean_size": 40.2, "mean_absolute_difference_in_changes_between_members_as_percent_of_their_mean_size": 12.5}, "ωB97M-V on a cluster against r²SCAN+rVV10": {"on_each_member's_sign": {"agree": 3, "disagree": 0}, "on_each_pair's_order": {"agree": 2, "disagree": 0, "too_close_to_tell": 1}, "mean_difference": 0.18, "mean_absolute_difference_as_percent_of_the_mean_size": 15.6, "mean_absolute_difference_in_changes_between_members_as_percent_of_their_mean_size": 20.0}}}, {"quantity": "the adsorption energy, in eV", "methods_and_checks": ["Plane-wave PAW DFT on slabs in VASP 6.6.1, with no zero-point terms. A learned potential proposed the structures, r²SCAN+rVV10 converged them, and any other method is a single point on those. Where 17 saddles from the same search were set against experiments, mostly for small molecules on silicon and metals, r²SCAN+rVV10's energy from the gas was off by 0.38 eV on average (70% of their mean size), and too low in 16. Against seven measured activation energies of eliminations from silanes, halodisilanes and germanes in the gas, r²SCAN+rVV10 with zero-point terms was off by 0.18 eV on average (8%), and missed our mark on the changes between like reactions (0.28 eV off, or about 100% of their mean size). On those molecules ωB97M-V (7%) and CCSD(T) (5%) met our marks. The highest step of one atom's removal didn't predict the measured activation energies of eight whole etches of Si and SiO₂, and missed our mark. Three of those, all by halogens or their atoms, had a stage for which no path to a stable product was found, and the other five were off by 0.8 eV on average (about 80%). These checks, and any counts of repeated searches, are from calculations in our DFT code, another code. The quickest 26 of 28 steps that were searched afresh in both codes had the same sort of outcome, though in one a search found only a part of the path. Their r²SCAN+rVV10 barriers and other energies differed by a mean 0.018 eV (under 2%), and by at most 0.05 eV but for two reaction energies (0.13 and 0.28 eV), whose searches probably found different products. The other 2 weren't compared. RPBE has no dispersion term, so can put a state that dispersion binds, as it does a large adsorbed molecule, far too high. The methods' agreement is therefore also counted without it. A value “on a cluster” is a hybrid's on the slab, corrected to the named method on a cluster that is cut from it, and so isn't independent of that hybrid's."], "members": [{"member": "to *Ge (a back bond)", "note": "Its own record lists a doubt.", "r²SCAN+rVV10": -0.5, "HSE06-D3(BJ)": -0.46, "rev-vdW-DF2": -0.46, "RPBE": -0.07, "ωB97M-V on a cluster": -0.48}, {"member": "to *Si (a back bond)", "note": "Its own record lists a doubt.", "r²SCAN+rVV10": -0.5, "HSE06-D3(BJ)": -0.45, "rev-vdW-DF2": -0.46, "RPBE": -0.02, "ωB97M-V on a cluster": -0.47}, {"member": "to *SiH (a dimer bond)", "note": "Its own record lists a doubt.", "r²SCAN+rVV10": -0.5, "HSE06-D3(BJ)": -0.46, "rev-vdW-DF2": -0.46, "RPBE": -0.03, "ωB97M-V on a cluster": -0.46}], "agreement": {"margin": 0.03, "all methods but RPBE and ωB97M-V on a cluster": {"on_each_member's_sign": {"agree": 3, "disagree": 0}, "on_each_pair's_order": {"agree": 0, "disagree": 0, "too_close_to_tell": 3}}, "all methods": {"on_each_member's_sign": {"agree": 1, "disagree": 0, "too_close_to_tell": 2}, "on_each_pair's_order": {"agree": 0, "disagree": 0, "too_close_to_tell": 3}}, "HSE06-D3(BJ) against r²SCAN+rVV10": {"on_each_member's_sign": {"agree": 3, "disagree": 0}, "on_each_pair's_order": {"agree": 0, "disagree": 0, "too_close_to_tell": 3}, "mean_difference": 0.0433, "mean_absolute_difference_as_percent_of_the_mean_size": 8.7, "mean_absolute_difference_in_changes_between_members_as_percent_of_their_mean_size": null}, "rev-vdW-DF2 against r²SCAN+rVV10": {"on_each_member's_sign": {"agree": 3, "disagree": 0}, "on_each_pair's_order": {"agree": 0, "disagree": 0, "too_close_to_tell": 3}, "mean_difference": 0.04, "mean_absolute_difference_as_percent_of_the_mean_size": 8.0, "mean_absolute_difference_in_changes_between_members_as_percent_of_their_mean_size": null}, "RPBE against r²SCAN+rVV10": {"on_each_member's_sign": {"agree": 1, "disagree": 0, "too_close_to_tell": 2}, "on_each_pair's_order": {"agree": 0, "disagree": 0, "too_close_to_tell": 3}, "mean_difference": 0.46, "mean_absolute_difference_as_percent_of_the_mean_size": 92.0, "mean_absolute_difference_in_changes_between_members_as_percent_of_their_mean_size": null}, "ωB97M-V on a cluster against r²SCAN+rVV10": {"on_each_member's_sign": {"agree": 3, "disagree": 0}, "on_each_pair's_order": {"agree": 0, "disagree": 0, "too_close_to_tell": 3}, "mean_difference": 0.03, "mean_absolute_difference_as_percent_of_the_mean_size": 6.0, "mean_absolute_difference_in_changes_between_members_as_percent_of_their_mean_size": null}}}, {"quantity": "the reaction energy, in eV", "methods_and_checks": ["Plane-wave PAW DFT on slabs in VASP 6.6.1, with no zero-point terms. A learned potential proposed the structures, r²SCAN+rVV10 converged them, and any other method is a single point on those. Where 17 saddles from the same search were set against experiments, mostly for small molecules on silicon and metals, r²SCAN+rVV10's energy from the gas was off by 0.38 eV on average (70% of their mean size), and too low in 16. Against seven measured activation energies of eliminations from silanes, halodisilanes and germanes in the gas, r²SCAN+rVV10 with zero-point terms was off by 0.18 eV on average (8%), and missed our mark on the changes between like reactions (0.28 eV off, or about 100% of their mean size). On those molecules ωB97M-V (7%) and CCSD(T) (5%) met our marks. The highest step of one atom's removal didn't predict the measured activation energies of eight whole etches of Si and SiO₂, and missed our mark. Three of those, all by halogens or their atoms, had a stage for which no path to a stable product was found, and the other five were off by 0.8 eV on average (about 80%). These checks, and any counts of repeated searches, are from calculations in our DFT code, another code. The quickest 26 of 28 steps that were searched afresh in both codes had the same sort of outcome, though in one a search found only a part of the path. Their r²SCAN+rVV10 barriers and other energies differed by a mean 0.018 eV (under 2%), and by at most 0.05 eV but for two reaction energies (0.13 and 0.28 eV), whose searches probably found different products. The other 2 weren't compared. RPBE has no dispersion term, so can put a state that dispersion binds, as it does a large adsorbed molecule, far too high. The methods' agreement is therefore also counted without it. A value “on a cluster” is a hybrid's on the slab, corrected to the named method on a cluster that is cut from it, and so isn't independent of that hybrid's."], "members": [{"member": "to *Ge (a back bond)", "note": "Its own record lists a doubt.", "r²SCAN+rVV10": 0.51, "HSE06-D3(BJ)": 0.68, "rev-vdW-DF2": 0.57, "RPBE": 1.01, "ωB97M-V on a cluster": 0.55}, {"member": "to *Si (a back bond)", "note": "Its own record lists a doubt.", "r²SCAN+rVV10": 0.25, "HSE06-D3(BJ)": 0.43, "rev-vdW-DF2": 0.28, "RPBE": 0.71, "ωB97M-V on a cluster": 0.29}, {"member": "to *SiH (a dimer bond)", "note": "Its own record lists a doubt.", "r²SCAN+rVV10": -0.4, "HSE06-D3(BJ)": -0.26, "rev-vdW-DF2": -0.31, "RPBE": 0.23, "ωB97M-V on a cluster": -0.41}], "agreement": {"margin": 0.03, "all methods but RPBE and ωB97M-V on a cluster": {"on_each_member's_sign": {"agree": 3, "disagree": 0}, "on_each_pair's_order": {"agree": 3, "disagree": 0}}, "all methods": {"on_each_member's_sign": {"agree": 2, "disagree": 1}, "on_each_pair's_order": {"agree": 3, "disagree": 0}}, "HSE06-D3(BJ) against r²SCAN+rVV10": {"on_each_member's_sign": {"agree": 3, "disagree": 0}, "on_each_pair's_order": {"agree": 3, "disagree": 0}, "mean_difference": 0.163, "mean_absolute_difference_as_percent_of_the_mean_size": 42.2, "mean_absolute_difference_in_changes_between_members_as_percent_of_their_mean_size": 4.4}, "rev-vdW-DF2 against r²SCAN+rVV10": {"on_each_member's_sign": {"agree": 3, "disagree": 0}, "on_each_pair's_order": {"agree": 3, "disagree": 0}, "mean_difference": 0.06, "mean_absolute_difference_as_percent_of_the_mean_size": 15.5, "mean_absolute_difference_in_changes_between_members_as_percent_of_their_mean_size": 6.6}, "RPBE against r²SCAN+rVV10": {"on_each_member's_sign": {"agree": 2, "disagree": 1}, "on_each_pair's_order": {"agree": 3, "disagree": 0}, "mean_difference": 0.53, "mean_absolute_difference_as_percent_of_the_mean_size": 137.1, "mean_absolute_difference_in_changes_between_members_as_percent_of_their_mean_size": 18.7}, "ωB97M-V on a cluster against r²SCAN+rVV10": {"on_each_member's_sign": {"agree": 3, "disagree": 0}, "on_each_pair's_order": {"agree": 3, "disagree": 0}, "mean_difference": 0.0233, "mean_absolute_difference_as_percent_of_the_mean_size": 7.8, "mean_absolute_difference_in_changes_between_members_as_percent_of_their_mean_size": 5.5}}}]}